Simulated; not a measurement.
{"formula": "MgTi2CrIr2Al2", "space_group": "P-4m2", "property": "plasma frequency and Fermi velocity", "method": {"name": "r²SCAN", "program": "The DFT code and BoltzTraP2 26.3.1", "known_error": "In our tests on 28 metals, its plasma frequencies missed the measured ones by 13% in the median and were mostly too high, most of all in the magnets Fe and FeSn, at 1.7 and 2.6 times the measured."}, "notes": ["BoltzTraP2 interpolated the bands from 387 irreducible k-points. The sums over the Fermi surface are at 300 K, without spin–orbit coupling, averaged over magnetic domains. The plasma frequency is Drude's, unscreened. All electrons are taken to have one mean free path λ, which isn't calculated. Correlations that make electrons heavier are left out.", "These are the figures of the magnetic order that is given, and can change much with that order.", "The remaining notes are on the crystal's structure and ground state.", "r²SCAN puts the magnetic metals Cr, Fe and Co too low in energy beside many of their compounds, so one that has been made can seem unstable, most of all where that element is among its competing phases.", "r²SCAN can give a metal moments that are too large, or that the real one lacks, and can choose the wrong order."], "caution": "Some of these results are doubtful; see the notes after them.", "structure": {"cell": {"a": 4.334, "c": 6.189}, "sites": [["Mg", "1a", 0, 0, 0], ["Ti", "2g", 0, 0.5, 0.2591], ["Cr", "1c", 0.5, 0.5, 0.5], ["Ir", "1b", 0.5, 0.5, 0], ["Ir", "1d", 0, 0, 0.5], ["Al", "2g", 0, 0.5, 0.7443]], "relaxed_in": "r²SCAN", "starting_structure": "a calculated one from the Open Quantum Materials Database"}, "values": {"plasma_frequency_eV": 1.23, "rms_fermi_velocity_1e5_m_per_s": 2.1, "resistivity_times_mean_free_path_1e-16_ohm_m2": 74.6, "lowest_plasma_frequency_eV": 0.75, "highest_plasma_frequency_eV": 1.41, "resistivity_times_mean_free_path_along_best_axis_1e-16_ohm_m2": 57.6, "resistivity_times_mean_free_path_along_worst_axis_1e-16_ohm_m2": 183, "spin_polarisation_of_current_percent": 100}, "ground_state": {"method": "r²SCAN", "program": "dft", "energy_above_hull_meV_per_atom": 33, "magnetic_order": "ferrimagnetic", "kind_of_order_is_decided_in_this_method": false}, "notes_on_the_results": {"notes": ["The plasma frequency is 1.41 eV in the ab plane and 0.75 along c, with a root mean square of 1.23.", "The resistivity times λ is 57.6 × 10⁻¹⁶ Ω m² in the ab plane and 183 along c, with a harmonic mean of 74.6.", "The mean plasma frequency is 1.23 eV for the majority spin and 0.02 eV for the minority spin, which add in squares. In these sums the two spins have 0.19 and 0.00 states per eV and atom. With one relaxation time, the current's spin polarisation is 100%, in favour of the majority spin.", "In this method it has few carriers, whose number rests on a slight overlap of the bands, so these figures are only rough.", "The remaining notes are on the crystal's structure and ground state.", "The magnetic order is undecided, since the runs disagree on how the lowest states rank.", "In its magnetic order, a distortion shifts atoms by up to 0.07 Å, which is averaged out in the structure that is given."]}, "run_times": {"this_property": ["r²SCAN single point with band energies, 5 runs (16 atoms, 432 k-points, spin-polarised): from 60 s (bands at 65 k-points) to 1.9 min (bands at 320 k-points) on 16 vCPUs (AMD EPYC), summing to 7.2 min.", "BoltzTraP2, band interpolation and Boltzmann transport, 3 runs (16 atoms, 10 bands): from 4 s (160 irreducible k-points) to 7 s (387 irreducible k-points) on 4 vCPUs (Intel Xeon), summing to 16 s.", "Together these used 1.9 vCPU-hours."]}}